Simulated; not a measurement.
{"formula": "Ba6Mg23", "space_group": "Fm-3m", "property": "Raman spectrum", "method": {"name": "harmonic modes at Γ, from force constants by displacements in r²SCAN", "program": "The DFT code, with our own scripts for the modes and their symmetries", "known_error": "In our tests on 8 metals, half of 23 measured Raman lines were met within 2.1%, but three were 13 to 15% off."}, "notes": ["The lines' areas aren't calculated.", "Scattering by magnons is left out.", "The k-points can move a metal's low modes far: in our tests a denser mesh raised one by half in one metal, and made a large imaginary one real in another."], "caution": "Some of these results are doubtful; see the notes after them.", "values": {"lines_allowed_by_symmetry": 11, "strongest_line_cm-1": null, "strongest_line_percent_of_area": null, "strongest_line_efficiency_1e-9_per_cm_per_sr": null, "total_efficiency_1e-9_per_cm_per_sr": null, "lines": [{"frequency_cm-1": 39, "symmetry": "Eg", "kinetic_energy_and_motion": "Ba 92%"}, {"frequency_cm-1": 68, "symmetry": "A1g", "kinetic_energy_and_motion": "Ba 99%"}, {"frequency_cm-1": 74, "symmetry": "T2g", "kinetic_energy_and_motion": "Ba 88%"}, {"frequency_cm-1": 128, "symmetry": "T2g", "kinetic_energy_and_motion": "Mg 91%"}, {"frequency_cm-1": 151, "symmetry": "Eg", "kinetic_energy_and_motion": "Mg 92%"}, {"frequency_cm-1": 156, "symmetry": "T2g", "kinetic_energy_and_motion": "Mg 98%"}, {"frequency_cm-1": 162, "symmetry": "A1g", "kinetic_energy_and_motion": "Mg 99%"}, {"frequency_cm-1": 164, "symmetry": "T2g", "kinetic_energy_and_motion": "Mg 99%"}, {"frequency_cm-1": 203, "symmetry": "Eg", "kinetic_energy_and_motion": "Mg 100%"}, {"frequency_cm-1": 216, "symmetry": "T2g", "kinetic_energy_and_motion": "Mg 100%"}, {"frequency_cm-1": 228, "symmetry": "A1g", "kinetic_energy_and_motion": "Mg 100%"}], "optical_modes_by_where_symmetry_allows_them": {"Raman": "3A1g + 3Eg + 5T2g", "infrared": "9T1u", "neither Raman nor infrared": "3A2u + 3Eu + 3T1g + 5T2u"}}, "structure": {"cell": {"a": 15.213}, "sites": [["Ba", "24e", 0.2888, 0, 0], ["Mg", "4a", 0, 0, 0], ["Mg", "24d", 0, 0.25, 0.25], ["Mg", "32f", 0.1234, 0.1234, 0.1234], ["Mg", "32f", 0.3223, 0.3223, 0.3223]], "relaxed_in": "r²SCAN", "starting_structure": "a calculated one from the Materials Project"}, "ground_state": {"method": "r²SCAN", "program": "dft", "energy_above_hull_meV_per_atom": 0, "magnetic_order": "ferromagnetic", "kind_of_order_is_decided_in_this_method": false}, "notes_on_the_results": {"notes": ["In r²SCAN the crystal has no gap, so any laser would be in resonance.", "A separate calculation of its harmonic spectrum, by frozen waves, found no imaginary mode at its own wavevectors.", "The remaining notes are on the crystal's structure and ground state.", "The magnetic order is undecided, since a rougher run with opposed spins, which are slight within the atomic spheres, ended near or below parallel spins and wasn't followed up. DFT often gives a metal weak moments that the real one lacks, so this one's may not be real."]}, "run_times": {"this_property": ["r²SCAN finite-difference Γ-point phonons with their ground state (29 atoms, 5×5×5 k-mesh, spin-polarised): 25 min on 16 vCPUs (AMD EPYC)."]}}